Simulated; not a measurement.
{"formula": "K2Cu3Zn(PO4)3F", "space_group": "P2_1/m", "property": "surface energy and band edges", "of": {"face": "(1 0 -1)", "termination": "half a plane of Cu2Zn2O6, with K at 0.73 Å beneath it as cut"}, "method": {"name": "r²SCAN on a slab, with HSE06 for the band edges that are marked so", "program": "dft"}, "notes": ["The cut leaves half of one plane on each side, and a face that ends in a whole plane can have very different values.", "The cut breaks 12.0 K–O (2.77 to 3.26 Å), 6.0 Cu–O (1.92 to 2.44 Å), 1.5 K–F (2.67 Å) and 1.5 Zn–O (1.93 Å) bonds per nm², for the two new faces together.", "The slab is bare and stoichiometric. A learned potential (PET-OMat) chose its cut and starting positions, from which r²SCAN relaxed it, with its middle held.", "The remaining notes are on the crystal's structure and ground state.", "r²SCAN can choose the wrong magnetic order, or give one to a crystal that really has none."], "caution": "Some of these results are doubtful; see the notes after them.", "structure": {"cell": {"a": 4.885, "b": 14.414, "c": 7.898, "beta": 90.09}, "sites": [["K", "2a", 0, 0, 0], ["K", "2e", 0.0523, 0.25, 0.3642], ["Cu", "2c", 0, 0, 0.5], ["Cu", "4f", 0.4315, 0.637, 0.3555], ["Zn", "2e", 0.5315, 0.25, 0.0475], ["P", "2e", 0.0267, 0.25, 0.8226], ["P", "4f", 0.4977, 0.5669, 0.7045], ["O", "2e", 0.3452, 0.25, 0.8283], ["O", "2e", 0.9197, 0.25, 1.0061], ["O", "4f", 0.064, 0.662, 0.2726], ["O", "4f", 0.1916, 0.5768, 0.6594], ["O", "4f", 0.331, 0.0791, 0.4637], ["O", "4f", 0.4158, 0.1408, 0.1694], ["O", "4f", 0.4405, 0.5285, 0.2184], ["F", "2e", 0.5609, 0.25, 0.5124]], "relaxed_in": "r²SCAN", "starting_structure": "a measured one from the Crystallography Open Database", "slab": {"atoms": 220, "thickness_A": 20.8, "surface_cell": {"a": 9.28, "b": 14.41, "gamma": 90.0}}}, "values": {"surface_energy_J_per_m2": null, "ionisation_energy_eV": null, "electron_affinity_eV": null}, "ground_state": {"method": "r²SCAN", "program": "dft", "energy_above_hull_meV_per_atom": 0, "magnetic_order": "antiferromagnetic"}, "notes_on_the_results": {"notes": ["Those differ slightly, which adds to the error of any difference between the runs, and can by itself fail a check.", "The slab, or the cell that it's set against, may not have kept the crystal's state of spins and orbitals, since the slab has under a quarter of that cell's gap. So its figures are unreliable, and none is given as a value.", "The remaining notes are on the crystal's structure and ground state.", "Without a U, the gap in r²SCAN of a compound with moments on an open d shell can be several times too narrow."], "on_the_method": {"known_error": "None applies, since it gives no value."}}, "run_times": {"this_property": ["The learned potential PET-OMat, first guess at the structure, which DFT may not use (44 atoms): 14 s on 4 vCPUs (Intel Xeon).", "The learned potential PET-OMat, screening and relaxations of candidate slabs, 7 runs: from 8 s (at most 96 atoms) to 17 min (at most 200 atoms, 9 faces) on 16 vCPUs (Intel Xeon), summing to 45 min.", "r²SCAN relaxation in a fixed cell, with its SCF unconverged (132 atoms, 4 k-points, spin-polarised, cell with vacuum, 3 steps): 1.7 h on 16 vCPUs (Intel Xeon).", "r²SCAN relaxation in a fixed cell, out of memory (132 atoms, 4 k-points, spin-polarised, cell with vacuum): 7 s on 32 vCPUs (Intel Xeon).", "r²SCAN relaxation in a fixed cell (132 atoms, 4 k-points, spin-polarised, cell with vacuum, 21 steps): 4.3 h on 16 vCPUs (Intel Xeon).", "r²SCAN single point, 19 runs (spin-polarised): from 52 s (44 atoms, 25 k-points) to 39 min (220 atoms, 8 k-points, cell with vacuum) on 16 vCPUs, summing to 3.3 h.", "r²SCAN single point, 2 runs (132 atoms, spin-polarised, cell with vacuum): 19 min (48 k-points) and 25 min (36 k-points) on 32 vCPUs (Intel Xeon).", "r²SCAN relaxation in a fixed cell (220 atoms, 6 k-points, spin-polarised, cell with vacuum, 8 steps): 6.0 min on 32 vCPUs (AMD EPYC).", "r²SCAN relaxation in a fixed cell, 3 runs (spin-polarised, cell with vacuum): from 4.0 min (44 atoms, 12 k-points, 8 steps) to 22 min (88 atoms, 40 k-points, 7 steps) on 16 vCPUs (Intel Xeon), summing to 31 min.", "r²SCAN single point with band energies, 2 runs (spin-polarised): 36 s (44 atoms, 18 k-points, bands at 1 k-point) and 16 min (220 atoms, 8 k-points, bands at 14 k-points, cell with vacuum) on 16 vCPUs.", "HSE06 single point with band energies (44 atoms, 18 k-points, bands at 4 k-points, spin-polarised): 3.7 min on 32 vCPUs (Intel Xeon).", "HSE06 single point, 2 runs (spin-polarised, cell with vacuum): 11 min (44 atoms, 15 k-points) and 63 min (132 atoms, 4 k-points) on 16 vCPUs (Intel Xeon).", "Together these used 222 vCPU-hours.", "These runs were for 5 cuts of its faces together."]}}